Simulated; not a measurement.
{"formula": "Na2N2O3·H2O", "space_group": "Pbcm", "property": "electric field gradients and quadrupole couplings", "method": {"name": "r²SCAN", "program": "dft", "known_error": "In our tests on 74 crystals, 83 quadrupole couplings of various elements lay typically 10% from the measured ones, and within 25% four times in five, though small ones can be far off."}, "notes": ["The gradients are for atoms at rest. Vzz is the tensor's principal value of largest size. A coupling is the size of eQVzz/h, for the isotope's tabulated quadrupole moment Q (Stone, IAEA, INDC(NDS)-0833, 2021). A site's number counts its element's sites in the structure's order.", "Our tests had no ²H, and no ¹⁴N in a molecule. Where water or a CH₃, NH₃ or NH₄ group turns, a measured coupling is an average, and can be far smaller.", "The remaining notes are on the crystal's structure and ground state.", "The gap in r²SCAN is typically 20 to 30% too narrow, by our tests."], "caution": "Some of these results are doubtful; see the notes after them.", "structure": {"cell": {"a": 6.312, "b": 9.654, "c": 6.644}, "sites": [["Na", "4a", 0, 0, 0], ["Na", "4c", 0.3311, 0.25, 0], ["N", "4d", 0.3861, 0.5244, 0.25], ["N", "4d", 0.4266, 0.973, 0.25], ["H", "8e", 0.1765, 0.7229, 0.6052], ["O", "4c", 0.9241, 0.25, 0], ["O", "4d", 0.2353, 0.4275, 0.25], ["O", "4d", 0.2641, 0.0574, 0.25], ["O", "4d", 0.3924, 0.8392, 0.25]], "relaxed_in": "r²SCAN", "starting_structure": "a measured one from the Crystallography Open Database"}, "values": {"sites": {"Na1": {"Vzz_1e21_V_per_m2": -0.98, "asymmetry": 0.93, "Vzz_axis": "towards a neighbouring O", "isotope": "23Na", "quadrupole_coupling_size_MHz": 2.47, "highest_NQR_line_MHz": 1.4}, "Na2": {"Vzz_1e21_V_per_m2": -1.01, "asymmetry": 0.18, "Vzz_axis": "at 21° to its shortest bond (to O)", "isotope": "23Na", "quadrupole_coupling_size_MHz": 2.53, "highest_NQR_line_MHz": 1.27}, "N1": {"Vzz_1e21_V_per_m2": 8.15, "asymmetry": 0.72, "isotope": "14N", "quadrupole_coupling_size_MHz": 4.03, "highest_NQR_line_MHz": 3.75}, "N2": {"Vzz_1e21_V_per_m2": -5.88, "asymmetry": 0.62, "isotope": "14N", "quadrupole_coupling_size_MHz": 2.91, "highest_NQR_line_MHz": 2.63}, "H": {"Vzz_1e21_V_per_m2": 3.45, "asymmetry": 0.12, "isotope": "2H", "quadrupole_coupling_size_MHz": 0.239, "highest_NQR_line_MHz": 0.186}, "O1": {"Vzz_1e21_V_per_m2": -13.2, "asymmetry": 0.76, "isotope": "17O", "quadrupole_coupling_size_MHz": 8.16, "highest_NQR_line_MHz": 2.25}, "O2": {"Vzz_1e21_V_per_m2": 23.1, "asymmetry": 0.44, "isotope": "17O", "quadrupole_coupling_size_MHz": 14.3, "highest_NQR_line_MHz": 4.14}, "O3": {"Vzz_1e21_V_per_m2": 25.5, "asymmetry": 0.21, "isotope": "17O", "quadrupole_coupling_size_MHz": 15.8, "highest_NQR_line_MHz": 4.69}, "O4": {"Vzz_1e21_V_per_m2": 23.6, "asymmetry": 0.32, "isotope": "17O", "quadrupole_coupling_size_MHz": 14.6, "highest_NQR_line_MHz": 4.3}}}, "ground_state": {"method": "r²SCAN", "program": "dft", "energy_above_hull_meV_per_atom": 152, "magnetic_order": "none"}, "notes_on_the_results": {"notes": ["Where the asymmetry is near 1, Vzz's sign and axis say little."]}, "run_times": {"this_property": ["r²SCAN single point with electric field gradients (40 atoms, 96 k-points): 11 s on 16 vCPUs (AMD EPYC)."]}}